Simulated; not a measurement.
{"formula": "BaSr7Ca5", "space_group": "Imm2", "property": "relaxed structure and formation energy", "method": {"name": "r²SCAN", "program": "dft", "known_error": "On alloys and other crystals with few anions or none in our tests, it missed measured formation enthalpies by 0.05 eV per atom and volumes by 1.5% on average. Its competing phases and elements may have used any of our builds. Put on one zero, their energies agreed within 0.13 meV per atom in nine of ten, but about one magnetic run in fifty ended in another state."}, "notes": ["A learned potential took the relaxation's first steps, and DFT finished it. No distortion of lower symmetry was looked for, except any that an order of spins or orbitals brings, so the crystal may be unstable against one.", "The hull is built from a list of measured and predicted phases of these elements, in the same method. Most of those were relaxed by a learned potential and then loosely by DFT, which in a few left the potential's cell as it was.", "The states at the Fermi level are averaged over about 0.1 eV.", "A label such as Sr1 counts that element's sites, in the structure's order.", "The formation energy is relative to bcc Ba, fcc Sr (ferromagnetic in r²SCAN, unlike the real metal; the moments lower that metal by about 8 meV per Sr atom) and fcc Ca.", "Our list of phases has no other structure of this formula, so none was compared."], "caution": "Some of these results are doubtful; see the notes after them.", "structure": {"cell": {"a": 7.63, "b": 13.557, "c": 13.754}, "sites": [["Ba", "2a", 0, 0, 0], ["Sr", "2a", 0, 0, 0.3479], ["Sr", "2a", 0, 0, 0.6408], ["Sr", "2b", 0, 0.5, 0.2696], ["Sr", "4d", 0, 0.2983, 0.4954], ["Sr", "4d", 0, 0.3489, 0.9929], ["Ca", "2b", 0, 0.5, 0.7211], ["Ca", "8e", 0.2497, 0.2543, 0.7435]], "relaxed_in": "r²SCAN", "before_relaxation": {"source": "a calculated one from the Alexandria database", "space_group": "Imm2", "cell": {"a": 7.531, "b": 13.384, "c": 13.617}, "sites": [["Ba", "2a", 0, 0, 0], ["Sr", "2a", 0, 0, 0.3455], ["Sr", "2a", 0, 0, 0.6393], ["Sr", "2b", 0, 0.5, 0.2692], ["Sr", "4d", 0, 0.2947, 0.4918], ["Sr", "4d", 0, 0.3509, 0.9893], ["Ca", "2b", 0, 0.5, 0.7142], ["Ca", "8e", 0.2498, 0.2542, 0.7401]]}}, "values": {"formation_energy_eV_per_atom": 0.039, "energy_above_hull_meV_per_atom": 49, "cohesive_energy_eV_per_atom": 1.89, "band_gap_eV": 0.0, "states_at_fermi_level_per_eV_per_atom": 0.96, "unenhanced_sommerfeld_coefficient_mJ_per_K2_per_mol_of_atoms": 2.26, "density_g_per_cm3": 2.22, "volume_Å3_per_atom": 54.72, "magnetic_order": "ferromagnetic", "kind_of_order_is_decided_in_this_method": false, "net_moment_μB_per_formula_unit": 0.88, "dimensions_of_bonding": 3, "is_polar": true, "nearest_neighbours_Å": {"Ca–Ca": 3.81, "Sr–Ca": 3.95, "Sr–Sr": 4.03, "Ba–Sr": 4.69}, "neighbours": {"Ba": "10 Sr at 4.69 to 4.96 Å and 2 Ca at 4.88 Å", "Sr1": "7 Sr (1 at 4.03, 2 at 4.52 and 4 at 4.77 Å), 6 Ca (4 at 4.10 and 2 at 4.19 Å) and 1 Ba at 4.79 Å", "Sr2": "9 Sr at 4.03 to 4.78 Å, 4 Ca at 4.18 Å and 1 Ba at 4.94 Å", "Sr3": "4 Ca at 3.96 Å, 6 Sr (2 at 4.14, 2 at 4.21 and 2 at 4.32 Å) and 2 Ba at 4.96 Å [distorted icosahedron]", "Sr4": "5 Ca (2 at 3.95, 2 at 4.02 and 1 at 4.14 Å), 5 Sr at 4.14 to 4.52 Å and 2 Ba at 4.69 Å [distorted icosahedron]", "Sr5": "8 Sr at 4.10 to 4.78 Å, 5 Ca (2 at 4.13, 2 at 4.18 and 1 at 4.26 Å) and 1 Ba at 4.73 Å", "Ca1": "4 Ca at 3.85 Å and 6 Sr (2 at 4.14, 2 at 4.19 and 2 at 4.26 Å)", "Ca2": "3 Ca (1 at 3.81, 1 at 3.82 and 1 at 3.85 Å) and 7 Sr at 3.95 to 4.18 Å"}, "lowest_mixture_of_other_formulas": [{"formula": "Sr2Ca", "space_group": "P-3m1", "share_of_atoms": 0.79, "formation_energy_eV_per_atom": -0.01, "structure_is_from": "our own calculations"}, {"formula": "Ca", "share_of_atoms": 0.121}, {"formula": "Ba13Sr2", "space_group": "P-1", "share_of_atoms": 0.089, "formation_energy_eV_per_atom": -0.022, "structure_is_from": "Alexandria"}], "energy_above_that_mixture_meV_per_atom": 49}, "notes_on_the_results": {"notes": ["The magnetic order is undecided, since no order with opposed spins was tried. DFT often gives a metal weak moments that the real one lacks, so this one's may not be real."]}, "run_times": {"relaxation_and_ground_state": ["The learned potential PET-MAD, first guess at the structure, which DFT may not use (13 atoms): 17 s on 4 vCPUs (AMD EPYC).", "r²SCAN single point, 4 runs (13 atoms): from 22 s (45 k-points, light settings) to 2.8 min (3×3×3 k-mesh, spin-polarised) on 4 vCPUs (AMD EPYC), summing to 7.0 min.", "r²SCAN relaxation, 4 runs (13 atoms): from 29 s (144 k-points, 3 steps) to 2.6 min (75 k-points, spin-polarised, 5 steps) on 16 vCPUs (AMD EPYC), summing to 6.0 min.", "r²SCAN single point with band energies (13 atoms, 144 k-points, bands at 73 k-points, spin-polarised): 3.5 min on 16 vCPUs (AMD EPYC).", "Together these used 3.0 vCPU-hours."]}}